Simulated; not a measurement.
{"material": "amorphous SiO₂/largely crystalline HfO₂ with an oxide layer of Cs", "family": "dipole layers between amorphous silica and largely crystalline hafnia", "design": {"dopant": "Cs", "codopant": null, "share": 50}, "added_cations_1e14_per_cm2": {"Cs": 7.26}, "method": "Learned potentials made this structure. NEP89 quenched the two films, and PET-MAD relaxed them, and then, with every mass set to 25 u, melted the middle of the stack at 5000 K, held it at 3200 K for 4.5 ps, cooled it to 1400 K in 9 ps and then to 100 K, and relaxed it. r²SCAN at 500 eV (PAW, Γ point, dipole correction) then relaxed it for up to 12 steps, towards 0.12 eV/Å. Atoms tagged 0 stayed where the potentials put them, and those tagged 2 moved as one body. The undoped stacks' and crystalline oxides' values were calculated beforehand in the DFT code, with the same PAW files. A threshold shift is the vacuum step of a blank, which is the same stack with a layer of HfO₂, less this stack's.", "check_against_measurements": "This method missed its check: for six elements, differences between mean shifts were 0.32 V off, where 0.25 was allowed and predicting no change gives 0.44. That supports a large change's direction, and not its size. The other quantities are unchecked. No measured shift was compared for Cs.", "limits": "There is no silicon channel, gate metal or fixed charge, and the layer was put at the interface by hand. The potentials have no explicit long-range electrostatics. PET-MAD's energies favour large dipoles more than r²SCAN's do, so it probably exaggerates differences between layers. The slab's free faces can set its gap. The melt's height is fixed by an assumed volume for each oxide, which the added thickness mostly repeats.", "note": "This is one small glass. Its step scatters from glass to glass by 0.6 to 1.2 V, depending on the layer, so only the mean of many is a prediction. A state's shares are as the DFT code divides it among the atoms, and another division would give other shares.", "zero_of_the_shifts": "The blank only adds HfO₂ to HfO₂, which should shift nothing, yet its vacuum step lies 0.26 ± 0.05 V from that of the stack with no layer, for an unknown cause. So the zero of these shifts is unsure by about that much, and those from the blank were mostly more negative than the measured ones.", "threshold_shift_of_all_cells_V": {"mean": -2.41, "standard_error": 0.131, "cells": 118, "mean_from_the_stack_with_no_layer": -2.133}, "r2SCAN": {"vacuum_step_hafnia_less_silica_eV": -0.077, "slab_gap_eV": 3.813, "highest_filled_state_shares": {"O": 0.94, "Si": 0.0, "Hf": 0.04, "Cs": 0.02}, "lowest_empty_state_shares": {"O": 0.52, "Si": 0.07, "Hf": 0.05, "Cs": 0.37}, "threshold_shift_V": -1.7, "largest_force_left_eV_per_angstrom": 0.083, "dopants": {"Cs": {"effective_coordination_number": 5.56, "oxygen_bond_angstrom": 3.123, "share_of_its_oxygens_on_Si": 0.73, "share_of_its_oxygens_on_Hf": 0.33}}, "Si_O_Si_bridges": 44, "oxygens_on_one_Si": 8, "O_O_bonds": 0}, "structure_from_the_learned_potentials": {"cell_angstrom": [10.5, 10.5, 31.0], "elements": "O O Si O Si Si Si O O O O Si O O O O O O O Si O Si O Si O Si Si O O Si O Si O O O O O Si O O Si O Si Si O O Si O O O O Si Si O O O Si O Si O O O O O O O O Si O Si Si O O O O O Hf O O Hf Hf Hf O O Hf O O O O O Hf O O Hf Hf Hf Hf O O O O O Hf O Hf O O O Hf O O O O O O O Hf Hf Hf Hf Hf O Hf Hf O O O O O O Hf O O Hf O O O Hf O O Hf O O O O O O Cs O Cs Cs Cs Cs Cs Cs Cs", "tags": "101011100100100101101010100100100100001110111010000001001110011101100010112121111111211222211212121111211221211222221111112121111111211112211111111111111111", "positions_angstrom": [[3.651, 1.426, 10.121], [4.858, 1.587, 7.705], [4.828, 6.622, 9.605], [4.294, 5.002, 6.783], [1.242, 2.573, 12.075], [4.006, 2.015, 11.622], [5.08, 8.765, 17.777], [9.667, 4.363, 6.187], [8.791, 8.791, 8.331], [1.741, 3.612, 10.89], [9.619, 6.216, 7.851], [8.195, 3.984, 6.808], [3.67, 5.691, 10.297], [8.882, 0.385, 5.236], [7.023, 5.058, 6.452], [9.03, 2.975, 10.718], [2.601, 3.229, 5.972], [5.276, 1.266, 12.214], [6.441, 3.535, 10.402], [2.325, 1.642, 6.072], [0.762, 5.722, 14.814], [7.65, 1.052, 6.082], [6.281, 9.393, 12.388], [9.894, 7.629, 8.587], [5.954, 6.864, 13.303], [5.708, 5.776, 7.04], [1.197, 8.036, 6.311], [10.096, 5.937, 12.409], [0.794, 8.129, 7.909], [0.125, 5.529, 6.757], [5.546, 7.526, 10.719], [8.999, 10.402, 8.336], [2.305, 1.253, 7.675], [2.596, 1.685, 12.456], [0.942, 1.291, 5.33], [7.701, 0.554, 7.634], [5.988, 5.991, 8.628], [3.509, 1.893, 8.582], [7.99, 0.896, 11.982], [8.056, 7.573, 11.845], [2.953, 4.674, 11.322], [0.524, 9.231, 5.459], [6.42, 7.782, 12.118], [6.626, 0.438, 12.785], [0.656, 3.555, 13.235], [8.339, 3.732, 8.405], [0.792, 5.242, 13.329], [3.242, 3.494, 8.592], [4.696, 9.592, 7.148], [5.389, 7.23, 6.378], [7.774, 2.646, 6.029], [4.857, 0.524, 6.447], [4.173, 8.086, 7.056], [8.369, 5.407, 10.439], [3.883, 7.493, 8.55], [3.593, 0.827, 5.463], [7.876, 3.907, 9.952], [6.835, 0.789, 14.292], [9.146, 6.538, 11.236], [1.544, 5.079, 7.417], [6.196, 0.616, 5.549], [0.159, 1.387, 11.79], [4.108, 3.635, 11.843], [10.102, 7.387, 10.182], [0.556, 6.672, 5.691], [9.314, 0.404, 9.819], [2.245, 5.54, 12.516], [10.387, 0.167, 5.816], [2.803, 8.039, 6.195], [2.924, 4.26, 7.187], [9.176, 1.431, 11.057], [10.269, 0.291, 7.426], [4.973, 2.776, 22.601], [8.44, 0.845, 22.871], [6.044, 4.486, 23.94], [9.376, 9.61, 16.915], [1.769, 6.233, 24.917], [4.972, 6.27, 22.509], [7.615, 2.717, 21.335], [1.438, 6.075, 21.068], [3.775, 4.416, 19.301], [8.156, 9.621, 18.298], [9.984, 2.724, 20.218], [8.524, 7.963, 22.913], [9.454, 0.984, 24.695], [7.044, 9.248, 21.25], [9.4, 9.705, 20.071], [6.042, 0.986, 23.947], [8.24, 2.734, 25.041], [3.099, 7.984, 24.878], [6.932, 6.239, 23.322], [4.502, 10.146, 18.546], [1.756, 10.267, 19.202], [1.769, 9.73, 24.92], [3.979, 7.97, 23.066], [6.932, 2.735, 23.322], [1.48, 2.648, 21.182], [8.238, 6.228, 25.037], [2.361, 1.344, 16.742], [2.239, 5.825, 19.279], [8.084, 7.611, 18.99], [0.613, 8.011, 21.282], [9.456, 4.484, 24.682], [5.476, 7.962, 19.202], [3.009, 1.175, 18.468], [3.095, 0.982, 24.868], [0.018, 2.726, 23.979], [5.054, 5.502, 18.126], [6.932, 9.736, 23.325], [8.455, 4.5, 22.932], [2.472, 6.352, 22.982], [8.238, 9.73, 25.048], [0.017, 6.232, 23.981], [0.016, 9.73, 23.99], [6.042, 7.986, 23.949], [0.729, 4.479, 25.755], [4.045, 4.518, 23.027], [3.99, 1.067, 23.033], [5.144, 9.597, 20.508], [9.001, 4.415, 20.918], [6.362, 2.535, 19.623], [7.856, 1.129, 19.032], [9.454, 7.984, 24.691], [8.969, 7.838, 20.855], [3.097, 4.486, 24.867], [3.428, 8.481, 21.065], [3.033, 0.975, 21.191], [2.489, 9.714, 23.09], [0.448, 0.874, 21.595], [9.956, 6.093, 20.266], [6.542, 5.996, 19.346], [4.948, 9.766, 22.603], [0.729, 0.984, 25.764], [9.022, 1.06, 20.857], [0.506, 4.394, 21.719], [4.656, 2.644, 18.516], [7.835, 4.406, 19.145], [1.768, 2.731, 24.915], [0.728, 7.979, 25.762], [7.479, 6.223, 21.263], [1.668, 9.772, 21.084], [5.628, 1.037, 20.619], [3.024, 4.42, 21.252], [2.476, 2.7, 23.063], [4.074, 8.18, 16.733], [2.177, 2.905, 19.299], [6.524, 9.229, 17.174], [6.838, 3.982, 13.158], [5.526, 4.403, 20.361], [8.225, 7.561, 15.172], [3.979, 5.793, 15.284], [9.733, 1.134, 15.067], [4.046, 10.477, 14.925], [0.204, 4.099, 17.447], [2.094, 9.199, 10.634], [1.251, 8.015, 17.46]]}, "structure_after_r2SCAN": {"cell_angstrom": [10.5, 10.5, 31.0], "elements": "O O Si O Si Si Si O O O O Si O O O O O O O Si O Si O Si O Si Si O O Si O Si O O O O O Si O O Si O Si Si O O Si O O O O Si Si O O O Si O Si O O O O O O O O Si O Si Si O O O O O Hf O O Hf Hf Hf O O Hf O O O O O Hf O O Hf Hf Hf Hf O O O O O Hf O Hf O O O Hf O O O O O O O Hf Hf Hf Hf Hf O Hf Hf O O O O O O Hf O O Hf O O O Hf O O Hf O O O O O O Cs O Cs Cs Cs Cs Cs Cs Cs", "tags": "101011100100100101101010100100100100001110111010000001001110011101100010112121111111211222211212121111211221211222221111112121111111211112211111111111111111", "positions_angstrom": [[3.643, 1.404, 10.116], [4.858, 1.587, 7.705], [4.815, 6.599, 9.597], [4.294, 5.002, 6.783], [1.188, 2.571, 12.064], [3.954, 1.989, 11.628], [4.463, 9.337, 18.08], [9.667, 4.363, 6.187], [8.791, 8.791, 8.331], [1.706, 3.587, 10.864], [9.619, 6.216, 7.851], [8.195, 3.984, 6.808], [3.651, 5.662, 10.265], [8.882, 0.385, 5.236], [7.023, 5.058, 6.452], [8.949, 2.964, 10.733], [2.601, 3.229, 5.972], [5.203, 1.244, 12.274], [6.383, 3.571, 10.354], [2.325, 1.642, 6.072], [0.8, 5.764, 14.782], [7.65, 1.052, 6.082], [6.217, 9.36, 12.36], [9.894, 7.629, 8.587], [5.87, 6.848, 13.289], [5.708, 5.776, 7.04], [1.197, 8.036, 6.311], [10.082, 5.917, 12.379], [0.794, 8.129, 7.909], [0.125, 5.529, 6.757], [5.514, 7.508, 10.711], [8.999, 10.402, 8.336], [2.305, 1.253, 7.675], [2.537, 1.671, 12.448], [0.942, 1.291, 5.33], [7.701, 0.554, 7.634], [5.988, 5.991, 8.628], [3.509, 1.893, 8.582], [7.898, 0.878, 11.969], [8.01, 7.55, 11.838], [2.919, 4.651, 11.295], [0.524, 9.231, 5.459], [6.381, 7.749, 12.11], [6.557, 0.393, 12.794], [0.642, 3.574, 13.219], [8.339, 3.732, 8.405], [0.782, 5.257, 13.312], [3.242, 3.494, 8.592], [4.696, 9.592, 7.148], [5.389, 7.23, 6.378], [7.774, 2.646, 6.029], [4.857, 0.524, 6.447], [4.173, 8.086, 7.056], [8.34, 5.406, 10.426], [3.883, 7.493, 8.55], [3.593, 0.827, 5.463], [7.839, 3.914, 9.944], [6.786, 0.648, 14.32], [9.117, 6.532, 11.237], [1.544, 5.079, 7.417], [6.196, 0.616, 5.549], [0.086, 1.399, 11.81], [4.066, 3.608, 11.827], [10.075, 7.39, 10.184], [0.556, 6.672, 5.691], [9.278, 0.411, 9.822], [2.217, 5.551, 12.46], [10.387, 0.167, 5.816], [2.803, 8.039, 6.195], [2.924, 4.26, 7.187], [9.106, 1.42, 11.075], [10.269, 0.291, 7.426], [4.24, 3.273, 22.933], [7.688, 1.346, 23.22], [5.295, 4.988, 24.292], [8.81, 10.105, 17.312], [1.02, 6.734, 25.269], [4.234, 6.771, 22.853], [6.89, 3.232, 21.69], [0.716, 6.58, 21.416], [3.052, 4.906, 19.634], [7.574, 10.163, 18.683], [9.281, 3.251, 20.58], [7.775, 8.449, 23.268], [8.706, 1.485, 25.047], [6.306, 9.704, 21.612], [8.702, 10.225, 20.495], [5.294, 1.487, 24.299], [7.492, 3.235, 25.393], [2.35, 8.486, 25.23], [6.183, 6.74, 23.674], [3.74, 10.62, 18.874], [1.007, 10.764, 19.549], [1.021, 10.231, 25.272], [3.238, 8.475, 23.427], [6.184, 3.236, 23.674], [0.766, 3.168, 21.533], [7.49, 6.73, 25.389], [1.737, 1.771, 17.063], [1.503, 6.316, 19.612], [7.388, 8.143, 19.349], [-0.112, 8.509, 21.653], [8.707, 4.986, 25.034], [4.787, 8.475, 19.478], [2.289, 1.656, 18.833], [2.346, 1.484, 25.22], [-0.731, 3.228, 24.33], [4.334, 5.995, 18.461], [6.184, 10.238, 23.677], [7.705, 5.007, 23.287], [1.737, 6.846, 23.331], [7.489, 10.232, 25.4], [-0.732, 6.733, 24.333], [-0.732, 10.231, 24.342], [5.293, 8.487, 24.301], [-0.019, 4.981, 26.106], [3.304, 5.015, 23.384], [3.244, 1.563, 23.386], [4.43, 10.073, 20.847], [8.287, 4.932, 21.29], [5.659, 3.031, 19.979], [7.197, 1.664, 19.406], [8.706, 8.486, 25.042], [8.245, 8.339, 21.222], [2.348, 4.987, 25.218], [2.695, 8.98, 21.402], [2.314, 1.481, 21.517], [1.758, 10.222, 23.44], [-0.263, 1.397, 21.978], [9.237, 6.594, 20.627], [5.828, 6.492, 19.693], [4.213, 10.267, 22.936], [-0.02, 1.486, 26.116], [8.323, 1.592, 21.237], [-0.221, 4.907, 22.098], [3.954, 3.121, 18.862], [7.124, 4.922, 19.477], [1.019, 3.233, 25.267], [-0.021, 8.48, 26.114], [6.751, 6.712, 21.604], [0.928, 10.274, 21.439], [4.932, 1.503, 20.927], [2.296, 4.918, 21.584], [1.748, 3.208, 23.415], [3.638, 8.763, 16.872], [1.448, 3.398, 19.626], [5.898, 9.949, 17.591], [6.792, 4.062, 13.183], [4.802, 4.906, 20.695], [7.256, 8.472, 15.434], [3.662, 6.29, 15.486], [9.835, 1.382, 15.409], [4.057, 11.52, 15.494], [-0.551, 4.662, 17.846], [2.202, 8.994, 10.905], [0.831, 8.546, 17.706]]}, "run_times": ["melt and quench of 2 cells with the learned potential PET-MAD, 64 runs (156 atoms): 2,062 to 5,764 s each on 4 vCPUs (AMD EPYC, Intel Xeon).", "r²SCAN relaxation, 125 runs (156 atoms): 145 to 1,074 s each on 16 vCPUs (AMD EPYC, Intel Xeon).", "HSE06 single point, 4 runs (156 atoms): 440 to 993 s each on 16 vCPUs (AMD EPYC, Intel Xeon)."]}